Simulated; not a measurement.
{"formula": "Pd6Cu5Sn", "space_group": "Cmmm", "property": "plasma frequency and Fermi velocity", "method": {"name": "r²SCAN", "program": "The DFT code and BoltzTraP2 26.3.1", "known_error": "In our tests on 28 metals, its plasma frequencies missed the measured ones by 13% in the median and were mostly too high, most of all in the magnets Fe and FeSn, at 1.7 and 2.6 times the measured."}, "notes": ["BoltzTraP2 interpolated the bands from 3702 irreducible k-points. The sums over the Fermi surface are at 300 K, without spin–orbit coupling. The plasma frequency is Drude's, unscreened. All electrons are taken to have one mean free path λ, which isn't calculated. Correlations that make electrons heavier are left out."], "structure": {"cell": {"a": 4.289, "b": 12.827, "c": 6.055}, "sites": [["Pd", "4k", 0, 0, 0.2424], ["Pd", "8n", 0, 0.3311, 0.2445], ["Cu", "2b", 0.5, 0, 0], ["Cu", "4i", 0, 0.1663, 0], ["Cu", "4j", 0, 0.1705, 0.5], ["Sn", "2c", 0.5, 0, 0.5]], "relaxed_in": "r²SCAN", "starting_structure": "a calculated one from the Open Quantum Materials Database"}, "values": {"plasma_frequency_eV": 4.46, "rms_fermi_velocity_1e5_m_per_s": 6.74, "resistivity_times_mean_free_path_1e-16_ohm_m2": 18.0, "lowest_plasma_frequency_eV": 4.21, "highest_plasma_frequency_eV": 4.8, "resistivity_times_mean_free_path_along_best_axis_1e-16_ohm_m2": 15.5, "resistivity_times_mean_free_path_along_worst_axis_1e-16_ohm_m2": 19.6}, "ground_state": {"method": "r²SCAN", "program": "dft", "energy_above_hull_meV_per_atom": 0, "magnetic_order": "none"}, "notes_on_the_results": {"notes": ["The plasma frequency is 4.80 eV along a, 4.34 along c and 4.21 along b, with a root mean square of 4.46. On their own k-mesh, these sums have 0.23 states per eV and atom at the Fermi level.", "The resistivity times λ is 15.5 × 10⁻¹⁶ Ω m² along a, 19.4 along c and 19.6 along b, with a harmonic mean of 18.0."]}, "run_times": {"this_property": ["r²SCAN single point with band energies, 15 runs (12 atoms, 270 k-points): from 7 s (bands at 88 k-points) to 27 s (bands at 320 k-points) on 16 vCPUs (AMD EPYC), summing to 5.5 min.", "BoltzTraP2, band interpolation and Boltzmann transport, 4 runs (12 atoms): from 7 s (5 bands, 216 irreducible k-points) to 18 s (6 bands, 1,368 irreducible k-points) on 4 vCPUs (AMD EPYC), summing to 45 s.", "BoltzTraP2, band interpolation and Boltzmann transport (12 atoms, 6 bands, 3,702 irreducible k-points): 50 s on 32 vCPUs (AMD EPYC).", "Together these used 2.0 vCPU-hours."]}}